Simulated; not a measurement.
{"material": "amorphous Co₅₇B₃₄P₉", "nominal_atomic_percent": {"B": 34.0, "Co": 57.0, "P": 9.0}, "how_its_cells_were_made": "The learned potential PET-OMat-S 1.0 cooled 4 melts of about 100 atoms (starting temperature 2300 to 2500 K) at 62 to 68 K/ps, with its pressure corrected to DFT's, to 45% of their starting temperature, and then to 300 K in a few ps. VASP, in r²SCAN at one k-point, with collinear spin from a ferromagnetic start, then relaxed each glass's atoms and volume at 0 K. So fast a quench leaves more disorder than a real glass has, and the composition may really crystallise or unmix.", "cell": "Number 1 of 4. One cell's values scatter about the glass's.", "atoms_in_the_cell": {"B": 34, "Co": 57, "P": 9}, "structure": {"method": "A learned potential's quench, relaxed in r²SCAN by VASP.", "cubic_cell_side_angstrom": 9.655, "positions_angstrom": {"B": [[0.95, 7.75, 4.85], [7.92, 6.62, 6.63], [7.55, 1.47, 3.08], [1.22, 1.15, 4.04], [1.34, 6.4, 7.94], [8.07, 2.9, 2.15], [3.96, 3.18, 1.99], [3.24, 9.07, 5.89], [3.31, 0.12, 9.34], [5.22, 6.16, 9.56], [2.59, 1.58, 8.58], [8.94, 5.22, 4.37], [3.39, 5.99, 3.53], [9.13, 7.01, 4.29], [1.12, 4.02, 9.63], [5.5, 7.43, 8.41], [3.6, 6.09, 0.65], [0.06, 0.02, 1.44], [0.47, 8.89, 7.34], [9.42, 5.1, 0.9], [3.99, 7.37, 6.2], [2.62, 9.07, 1.16], [1.36, 0.75, 7.53], [1.4, 2.93, 1.43], [4.4, 2.19, 3.4], [8.3, 6.48, 0.21], [6.5, 5.56, 2.55], [8.57, 1.89, 8.74], [6.1, 3.83, 5.19], [8.26, 8.96, 7.6], [0.88, 6.0, 1.95], [4.76, 6.63, 4.73], [4.93, 2.99, 0.55], [7.18, 4.1, 8.23]], "Co": [[2.0, 7.56, 6.6], [1.94, 4.55, 7.73], [8.62, 8.77, 3.0], [5.0, 4.76, 3.82], [5.52, 5.69, 6.4], [4.61, 1.57, 8.72], [2.55, 7.2, 1.96], [7.14, 8.26, 9.47], [1.44, 9.24, 2.85], [0.2, 4.11, 2.74], [7.02, 6.52, 4.66], [1.24, 6.03, 3.86], [8.81, 1.09, 4.64], [1.64, 5.91, 0.12], [1.35, 2.38, 5.6], [3.2, 5.54, 5.55], [0.83, 2.52, 8.26], [0.14, 7.73, 0.97], [5.07, 7.06, 2.76], [3.31, 0.7, 4.27], [4.11, 1.01, 1.52], [6.57, 8.14, 6.91], [0.17, 6.02, 6.13], [2.36, 2.55, 3.14], [6.14, 9.51, 2.69], [8.79, 8.34, 5.7], [9.44, 0.07, 9.11], [7.44, 4.12, 3.68], [5.24, 4.37, 8.75], [7.86, 0.92, 1.14], [0.04, 1.65, 2.53], [6.78, 2.63, 9.46], [1.67, 1.06, 0.65], [2.62, 4.77, 2.12], [1.31, 9.6, 5.6], [2.93, 7.77, 4.36], [1.92, 8.27, 8.95], [7.39, 4.69, 0.82], [9.22, 7.31, 8.2], [6.0, 2.65, 2.28], [5.12, 8.72, 5.04], [4.37, 8.1, 0.39], [9.13, 1.03, 6.94], [4.99, 4.89, 1.41], [8.55, 6.2, 2.55], [9.19, 3.0, 0.58], [9.18, 4.88, 8.52], [4.2, 8.8, 7.65], [3.18, 1.23, 6.72], [6.99, 6.08, 8.36], [2.95, 3.2, 0.07], [6.1, 1.72, 4.66], [7.0, 0.73, 8.15], [5.94, 2.9, 6.94], [3.91, 3.02, 5.21], [3.62, 6.4, 8.16], [7.79, 4.57, 6.25]], "P": [[3.91, 4.14, 7.13], [0.17, 3.85, 6.61], [7.8, 2.43, 5.96], [5.89, 0.37, 0.41], [3.94, 8.92, 2.8], [7.05, 7.64, 1.92], [1.96, 4.11, 4.46], [5.36, 0.75, 6.64], [7.16, 9.28, 4.62]]}}, "density": {"method": "The volume that VASP's r²SCAN gave after the learned potential's quench.", "known_error": "Against 31 measured amorphous metals it was 3% high on average, and its root-mean-square error in a change was 9%.", "g_per_cm3": 7.39}}